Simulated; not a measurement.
{"formula": "Sc4IrAg3", "space_group": "P4/mmm", "property": "electric field gradients and quadrupole couplings", "method": {"name": "r²SCAN", "program": "dft", "known_error": "These runs use's own PAW data, which differ from the ground state's."}, "notes": ["The gradients are for atoms at rest. Vzz is the tensor's principal value of largest size. A coupling is the size of eQVzz/h, for the isotope's tabulated quadrupole moment Q (Stone, IAEA, INDC(NDS)-0833, 2021). A site's number counts its element's sites in the structure's order.", "Spin–orbit coupling is left out, which can move the gradients at and beside Ir. In our tests it moved some heavy elements' by next to nothing, and Bi's in Bi₂Se₃ by over half."], "caution": "Some of these results are doubtful; see the notes after them.", "structure": {"cell": {"a": 3.309, "c": 13.901}, "sites": [["Sc", "2g", 0, 0, 0.1118], ["Sc", "2g", 0, 0, 0.3709], ["Ir", "1c", 0.5, 0.5, 0], ["Ag", "1d", 0.5, 0.5, 0.5], ["Ag", "2h", 0.5, 0.5, 0.2435]], "relaxed_in": "r²SCAN", "starting_structure": "a calculated one from the Alexandria database"}, "values": {"sites": {"Sc1": {"Vzz_1e21_V_per_m2": 0.37, "asymmetry": 0.0, "isotope": "45Sc", "quadrupole_coupling_size_MHz": 1.96, "highest_NQR_line_MHz": 0.421}, "Sc2": {"Vzz_1e21_V_per_m2": -0.5, "asymmetry": 0.0, "isotope": "45Sc", "quadrupole_coupling_size_MHz": 2.65, "highest_NQR_line_MHz": 0.568}, "Ir": {"Vzz_1e21_V_per_m2": -3.35, "asymmetry": 0.0, "Vzz_axis": "along c", "isotope": "191Ir", "quadrupole_coupling_size_MHz": 66.2, "highest_NQR_line_MHz": 33.1}, "Ag1": {"Vzz_1e21_V_per_m2": null}, "Ag2": {"Vzz_1e21_V_per_m2": -0.38, "asymmetry": 0.0}}}, "ground_state": {"method": "r²SCAN", "program": "dft", "energy_above_hull_meV_per_atom": 27, "magnetic_order": "none"}, "notes_on_the_results": {"notes": ["In 10²¹ V/m², Vzz comes out as −0.32 (asymmetry 0.00) at Ag1. That isn't given as a value, since it changes much with the k-points.", "At Ir, a coarser mesh of k-points changes the gradient by 8%.", "By Löwdin's projections in the DFT code, Ir's d orbitals hold 8.15 electrons, and dxy + dx²−y² − (dxz + dyz)/2 − dz² is −0.04, with z along the axis of Vzz. These counts move charge from anions to cations, so they compare only between sites with like neighbours, and to about 0.03 electron. A positive imbalance makes Vzz more positive, but uneven p orbitals, which aren't counted, often outweigh it.", "The gradient at Ir is less sure than the known error says.", "At Sc1, Sc2 and Ag2, a coarser mesh of k-points may change the gradient by up to a quarter, or by 0.04 × 10²¹ V/m² where it is small.", "The remaining notes are on the crystal's structure and ground state.", "Another structure of this formula, one built by analogy with a form of Sc₄Ag₃In, in space group R-3m, lies 21 meV per atom below the crystal."]}, "run_times": {"this_property": ["r²SCAN single point with electric field gradients (8 atoms, 2,592 k-points): 42 s on 4 vCPUs (Intel Xeon).", "r²SCAN single point with electric field gradients on a coarser k-mesh as a check (8 atoms, 1,176 k-points): 52 s on 4 vCPUs (Intel Xeon).", "r²SCAN single point (8 atoms, 576 k-points): 26 s on 4 vCPUs (Intel Xeon).", "Together these used 8.0 vCPU-minutes."]}}